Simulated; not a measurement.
{"formula": "Ca3Bi2Sb", "space_group": "P6_3/mcm", "property": "optical response and colour of a metal", "method": {"name": "r²SCAN+rVV10", "program": "dft", "known_error": "In our tests on 21 metals, its reflectance near 633 nm missed the measured one by 4 percentage points in the median, but by 19 to 28 in copper, TiN and AuAl₂, and in an earlier test by 38 in VN."}, "notes": ["The spectrum is that of independent particles, without local fields or spin–orbit coupling. The free electrons' damping isn't calculated, but taken as 0.1 eV. The transitions between bands are smeared by 0.1 eV, and their lifetimes, which would smooth peaks and dips, are left out.", "The lowest plasmon is taken as the first energy at which ε₁ rises through zero with an ε₂ under 2, or under 5 if that zero is sharp. The strongest peak of energy loss can lie far higher."], "caution": "Some of these results are doubtful; see the notes after them.", "structure": {"cell": {"a": 8.415, "c": 6.558}, "sites": [["Ca", "6g", 0.3277, 0, 0.25], ["Bi", "4d", "1/3", "2/3", 0], ["Sb", "2b", 0, 0, 0]], "relaxed_in": "r²SCAN+rVV10", "starting_structure": "a calculated one, made by putting other elements into a structure from the Materials Project or the Crystallography Open Database and relaxing it with the learned potential PET-OMat"}, "values": {"unscreened_plasma_energy_of_free_electrons_eV": 4.78, "least_unscreened_plasma_energy_over_polarisations_eV": 1.56, "polarisation_of_plasmon_and_onset": "along c", "lowest_plasmon_eV": 5.69, "interband_onset_eV": null, "reflectance_percent": {"450 nm": 41, "550 nm": 34, "633 nm": 48, "650 nm": 48}, "permittivity_at_633_nm": {"ε1": 3.4, "ε2": 0.76}, "dip_in_reflectance": {"wavelength_nm": 550, "reflectance_percent": 34}, "interband_ε2": {"0.5 eV": 0.31, "0.75 eV": 0.13, "1 eV": 0.15, "1.25 eV": 0.17, "1.5 eV": 0.18, "2 eV": 0.55, "3 eV": 4.4, "5 eV": 8.4}, "colour_CIELAB": {"L*": 68, "a*": 10, "b*": -3, "C*": 11}, "sunlight_absorbed_by_an_opaque_piece_percent": 56, "daylight_through_a_10_nm_film_percent": 61, "width_of_hyperbolic_range_eV": 1.49, "absorption_of_a_small_sphere_in_water_um2_per_um3": {"400 to 700 nm": 17, "700 to 1350 nm": 0.59}, "mean_interband_ε2_from_800_to_2500_nm": 0.16}, "ground_state": {"method": "r²SCAN+rVV10", "program": "dft", "energy_above_hull_meV_per_atom": 11, "magnetic_order": "none"}, "notes_on_the_results": {"notes": ["A reflectance is a flat surface's at normal incidence, and the colour is that of its mirror reflection in daylight. They and ε are means over polarisations. The film is free-standing, and the sunlight is AM1.5G. The sphere is far smaller than the wavelength, and a value for a range is a mean over photon energy. The dip is the lowest clear local minimum from 390 to 750 nm, and its place is only rough.", "The crystal is so anisotropic that the film is calculated from the whole tensor of ε, and not from its mean. The film's value is the daylight that passes through flat grains which are much wider than the wavelength, averaged over all their orientations, for unpolarised light that falls face on. A single crystal 10 nm thick would pass 49 to 73%, depending on its orientation. A film whose grains are far smaller than its thickness would pass 60%, by Bruggeman's effective medium. We haven't tested either model of the grains against a measured film, and grains of a size between them can give a value outside both.", "The free electrons' plasma energy is 4.78 eV (1.6 across c and 8.0 along c). The plasmon is given for light polarised along c, where the crystal conducts best. That polarisation's ε₁ first rises through zero at 3.59 eV, but with an ε₂ of 3.4 that is too damped to count as a plasmon. With such a loss a zero counts only if its width is under a fifth of its energy, and this one's width is 1.12 eV. The lowest zero that is sharp, or has little loss, is the plasmon at 5.69 eV. By axis, the lowest plasmons are: 0.61 eV across c and 5.69 eV (a zero at 3.59 eV is too damped) along c.", "Up to 8 eV, the mean ε₂ of the transitions between bands has local peaks of 15 at 3.6 eV, 10 at 4.7 eV and 7.0 at 6.3 eV. For light polarised along c, the ε₂ of the transitions between bands is already over 1 at 0.3 eV, the lowest energy that is looked at, so no onset is given. But it falls under 1 higher up. Counting only energies below 5 eV, it stays there longest from 0.35 eV, and that stretch ends at 2.07 eV. A clear window, in which it stays under 1 just above the plasmon, is looked for only where the plasmon lies under 5 eV.", "At 633 nm, by axis, ε is 9.2 + 0.63i across c and −8.2 + 1.0i along c. Depending on the polarisation, it reflects 26% across c and 92% along c, a contrast of 67 points by the unrounded values.", "Between 0.5 and 5 eV, a small sphere of it in water absorbs with its most prominent peak at 2.10 eV, where its cross-section for each volume is 31 μm² per μm³ and ε is −4.2 + 2.3i for the polarisation that absorbs most. By 5 eV that cross-section has risen further, to 66. The sphere's plasmon needs ε₁ near −3.5 and a small ε₂.", "From 0.66 eV to 2.15 eV the crystal is hyperbolic: ε₁ is negative for one polarisation and positive for another, and in both larger in size than ε₂. The loss matters least at 1.56 eV, where ε is 7.7 + 0.32i across c and −20 + 1.7i along c. Its lower end is set by the positive ε₁, and just beyond it ε is 0.96 + 1.1i across c. Its upper end is set by the negative ε₁, and just beyond it ε is −3.2 + 3.5i along c.", "Its free electrons move almost only along one direction. Such a metal often opens a gap by a Peierls distortion, which needs a larger cell or less symmetry than the relaxation allows."]}, "run_times": {"this_property": ["r²SCAN+rVV10 single point with independent-particle optics (12 atoms, 175 k-points, 213 bands, k·p interpolation between the k-points): 1.9 min on 4 vCPUs (AMD EPYC)."]}}